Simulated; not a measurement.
{"formula": "Rb3AuGe4", "space_group": "Pmmn", "property": "dielectric response", "method": {"name": "r²SCAN perturbation theory, at 0 K", "program": "dft", "known_error": "In our tests against measurements, in r²SCAN, electronic permittivities over 5, in transition metals' compounds, were typically 16% too high (12 crystals), and static ones under 20 in those compounds were 13% off (10, mostly measured at room temperature)."}, "notes": ["In our tests on crystals that have gaps under 1.5 eV and no Pb or Bi, the electronic permittivity was up to 40% off.", "The indices and the reflectance, at normal incidence, hold well below the gap and above the vibrations, and the polarisability is by Clausius and Mossotti's relation. A single permittivity is a mean over directions, and the single index and the reflectance follow from the mean electronic permittivity. The principal indices are listed lowest first, and the birefringence is their spread.", "Tensors have x along a and y in the plane of a and b, and a Born tensor is that of the atom at its site's listed position, with a row for each direction of the field. An element's sites are numbered in the structure's order.", "The listed frequencies are harmonic, at Γ and transverse, with each degenerate set given once. Stability away from Γ wasn't calculated.", "The values leave out spin–orbit coupling.", "The remaining notes are on the crystal's structure and ground state.", "In an intermetallic compound, boride, carbide or silicide of a transition metal, the gap in r²SCAN can be too wide as well as too narrow."], "caution": "Some of these results are doubtful; see the notes after them.", "values": {"static_permittivity": 11.8, "electronic_permittivity": 8.06, "ionic_permittivity": 3.71, "refractive_index": 2.84, "principal_refractive_indices": [2.278, 2.375, 3.653], "birefringence": 1.374, "reflectance_below_the_gap": 0.229, "electronic_polarisability_Å3_per_formula_unit": 44.6, "static_permittivity_tensor": [[9.07, 0, 0], [0, 10.2, 0], [0, 0, 16.0]], "electronic_permittivity_tensor": [[5.64, 0, 0], [0, 5.19, 0], [0, 0, 13.3]], "born_charges_e": [{"site": "Rb1", "mean": 1.35, "tensor": [[1.78, 0, 0], [0, 0.94, 0], [0, 0, 1.31]]}, {"site": "Rb2", "mean": 1.09, "tensor": [[0.98, 0, 0], [0, 1.46, 0.05], [0, 0.16, 0.85]]}, {"site": "Au", "mean": -0.15, "tensor": [[-0.65, 0, 0], [0, -0.67, 0], [0, 0, 0.87]]}, {"site": "Ge1", "mean": -0.81, "tensor": [[-0.49, 0, 0], [0, -1.03, 0.01], [0, -0.33, -0.92]]}, {"site": "Ge2", "mean": -0.88, "tensor": [[-1.05, 0, 0.07], [0, -0.56, 0], [-0.4, 0, -1.02]]}], "infrared_active_frequencies_cm-1": [35, 41, 56, 61, 65, 68, 70, 81, 96, 97, 117, 125, 125, 196, 202, 203, 205, 264], "permittivity_that_each_adds": [1.12, 0.22, 0.06, 0.61, 0.25, 0.03, 0.02, 0.64, 0.48, 0.0, 0.03, 0.0, 0.24, 0.0, 0.0, 0.0, 0.0, 0.0], "other_optical_frequencies_cm-1": [23, 27, 31, 40, 43, 44, 45, 56, 57, 61, 68, 70, 71, 73, 83, 83, 89, 116, 125, 125, 168, 169, 197, 202, 203, 205, 264], "highest_polar_longitudinal_frequency_cm-1": 264}, "structure": {"origin_choice": 2, "cell": {"a": 6.943, "b": 12.505, "c": 6.136}, "sites": [["Rb", "2a", 0.25, 0.25, 0.0705], ["Rb", "4e", 0.25, 0.0149, 0.6661], ["Au", "2b", 0.25, 0.75, 0.8096], ["Ge", "4e", 0.25, 0.6404, 0.1724], ["Ge", "4f", 0.5543, 0.25, 0.5576]], "relaxed_in": "r²SCAN", "starting_structure": "a measured one from the Crystallography Open Database"}, "ground_state": {"method": "r²SCAN", "program": "dft", "energy_above_hull_meV_per_atom": 0, "magnetic_order": "none"}, "notes_on_the_results": {"notes": ["The k-mesh may be coarse for the vibrations. It wasn't refined further, since a small error in their forces would change the static permittivity by under 4%.", "The least direct gap is only 1.25 eV in r²SCAN, whose gaps are usually too narrow, so the electronic permittivity and the figures that grow with it may be too large. In our tests r²SCAN's ε∞ was 7% above measurement in GaAs, but 29% in Cu₂O, whose band edge has d states.", "Of the 3.71 that the ions add to the mean permittivity, 1.12 comes from the vibration at 35 cm⁻¹ (kinetic energy 87% Rb), 0.64 from that at 81 cm⁻¹ (79% Rb and 12% Au) and 0.61 from that at 61 cm⁻¹ (64% Rb, 24% Au and 12% Ge). The polar vibrations' mean frequency, weighted by what each adds and taken over inverse squares, is 50 cm⁻¹.", "The lowest optical vibration's kinetic energy is 48% Au, 33% Ge and 19% Rb, and the highest one's 100% Ge.", "The structure's symmetry forbids piezoelectricity."]}, "run_times": {"this_property": ["r²SCAN DFPT Γ-point phonons, permittivity and Born charges with their ground state (16 atoms, 48 k-points, 168-point k-mesh for the density and further k-points of its own for the field's response): 4.0 min on 16 vCPUs (AMD EPYC)."]}}